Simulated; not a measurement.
{"formula": "Bi2Se2S", "space_group": "R3m", "property": "point defect", "of": {"defect": "Bi vacancy", "site": ["Bi", "3a", 0, 0, 0.1981]}, "method": {"name": "r²SCAN+rVV10 supercell at one k-point, searched from several starting structures in PBEsol, corrected for its size, and set against HSE06's band edges", "program": "VASP 6.6.1, with our DFT code for the band edges and the permittivity, and pydefect 0.10.1 for the correction"}, "notes": ["Charges from +3 to −3 were calculated, in a supercell of 50 atoms whose images lie 10.9 Å apart. There, at one mean-value k-point, away from Γ, VASP relaxed 33 defect structures with PBEsol, and then, with r²SCAN+rVV10, the best at each charge that the defect held. A relaxation stops, often at its first step in the second functional, once it is predicted to gain under 4 meV more in the first or 8 meV in the second, and that gain is counted. One that runs out of steps may have up to 50 meV left. The size correction (after Kumagai and Oba) uses a static permittivity of 13 to 83 by axis. Of two sites it is on the one that is lowest at a charge of −3, by 0.03 eV in PBEsol. Its other charges were started only there, and on another site its levels may differ.", "At a charge of −1 or above, the vacancy's holes can bond the anions around it in many ways. So further starting structures brought those anions together, or moved one towards the empty site. The most promising new structures, if any, were also relaxed in r²SCAN+rVV10, and count where it finds them clearly lower. A still lower one isn't ruled out.", "Only the nearest neighbours are listed, so longer bonds may be left out.", "The remaining notes are on the crystal's structure and ground state.", "The ground state's two gaps alone don't show whether spin–orbit coupling has inverted the bands.", "Without spin–orbit coupling, the gap in r²SCAN+rVV10 of a compound of Pb, Bi or Po can be far wider than the real one, as it is in PbTe and Bi₂Te₃.", "With spin–orbit coupling a gap in r²SCAN+rVV10 is usually too narrow, unless the bands are inverted, so it needn't be nearer the real one than the gap without."], "structure": {"cell": {"a": 4.104, "c": 28.899}, "sites": [["Bi", "3a", 0, 0, 0], ["Bi", "3a", 0, 0, 0.1981], ["Se", "3a", 0, 0, 0.3876], ["Se", "3a", 0, 0, 0.5985], ["S", "3a", 0, 0, 0.8168]], "relaxed_in": "r²SCAN+rVV10", "starting_structure": "a calculated one from the Open Quantum Materials Database"}, "values": {"host_band_gap_eV": 1.11, "stable_charges": [1, -3], "transition_levels": [{"charges": "+1/-3", "above_valence_band_eV": 0.51, "below_conduction_band_eV": 0.6}], "formation_energy_with_fermi_level_at_valence_band_top_eV": {"+1": 0.68, "-1": 2.4, "-3": 2.73}, "formation_energy_with_fermi_level_in_mid_gap_eV": 1.06, "growth_for_these_energies": {"favours_the_defect": "most", "chemical_potentials_from_elements_at_0_K_eV": {"Bi": -1.1}, "in_equilibrium_with": ["the phases into which the crystal would decompose, in its place", "elemental Se", "solid Bi₂Se₃ from the Materials Project"]}, "opposite_growth": {"chemical_potentials_from_elements_at_0_K_eV": {"Bi": 0.0}, "in_equilibrium_with": ["the phases into which the crystal would decompose, in its place", "elemental Bi"], "adds_to_formation_energy_eV": 1.1}}, "ground_state": {"method": "r²SCAN+rVV10", "program": "our DFT code", "energy_above_hull_meV_per_atom": 23, "magnetic_order": "none"}, "notes_on_the_results": {"notes": ["Aligned by the mean electrostatic potential, HSE06's valence-band top lies 0.19 eV below r²SCAN+rVV10's, and its conduction-band bottom 0.06 eV above r²SCAN+rVV10's, whose gap is 0.87 eV with the supercell's settings. These values leave out spin–orbit coupling, which narrows the ground state's gap by 0.65 eV. Unless it is said below, a deep level stays put while those edges move, so its depth changes by that edge's shift.", "The level (+1/−3) takes more than one electron at once (negative U), and there the charge 0 lies 0.60 eV higher by a hydrogen-like estimate, −1 lies 0.69 eV higher and −2 lies 0.48 eV higher by a hydrogen-like estimate.", "At a charge of −3, its 3 nearest S (at first 2.75 Å away) move about 0.15 Å outwards, and its 3 nearest Se (at first 3.06 Å away) move by under 0.05 Å on average. At a charge of +1, one S atom nearby moves 2.7 Å, into the empty site, and then has 2 S at 2.07 Å.", "At a charge of −1 it or the atoms near it can rearrange, but the best such structure that was found misses being stable by 0.69 eV where it comes nearest: one S atom nearby moves 1.1 Å towards the site, and then has 1 S at 2.06 Å, while one other S atom moves 1.0 Å towards the site.", "These energies put the crystal 21 meV per atom above its competing phases of other formulas, which is within the functional's error, so it is taken as level with them, which narrows the chemical potentials' range or fixes them.", "These further numbers aren't settled. A state at a charge of +2 isn't counted, since a carrier is too loosely held for this method to be trusted on its energy. If it is counted, then by r²SCAN+rVV10's own states, at +3, +2, +1, 0, −1 and −3, (+2/+1) lies 0.14 eV above the valence-band top. A carrier in a wide orbital is counted from its band edge there, and moves with it from r²SCAN to HSE06. The energy of so spread a hole depends on the cell. At its one k-point, the perfect crystal's highest filled level lies 0.20 eV below the valence-band top.", "With the Fermi level less than 0.20 eV below the conduction-band bottom its energy is below zero, so it would form until it had pushed the Fermi level back.", "The remaining notes are on the crystal's structure and ground state.", "The crystal lies 23 meV per atom above another structure of this formula, one built by analogy with a form of Bi₂Te₂S, in space group R-3m."], "on_the_method": {"known_error": "This sort of defect wasn't checked systematically, but donors' levels deeper than 0.1 eV were 0.4 eV from measured ones on average, and anion vacancies' 0.6 eV; formation energies were 0.5 eV off for Schottky and Frenkel pairs, nearly all in halides, and a like calculation of neutral oxygen vacancies was 0.8 eV off."}}, "run_times": {"this_property": ["Our DFT code, r²SCAN single point, 2 runs (5 atoms): 7 s (100 k-points) and 9 s (338 k-points) on 4 vCPUs (AMD EPYC).", "Our DFT code, r²SCAN single point with band energies, 2 runs (5 atoms, 200 k-points): 10 s (bands at 7 k-points) and 19 s (bands at 104 k-points) on 4 vCPUs (AMD EPYC).", "Our DFT code, HSE06 single point with band energies (5 atoms, 121 k-points, bands at 5 k-points): 90 s on 16 vCPUs (AMD EPYC).", "Our DFT code, r²SCAN single point with band energies (5 atoms, 144 k-points, bands at 4 k-points): 7 s on 4 vCPUs (AMD EPYC).", "Our DFT code, r²SCAN DFPT Γ-point phonons, permittivity and Born charges with their ground state (5 atoms, 200 k-points, 675-point k-mesh for the density and further k-points of its own for the field's response): 69 s on 16 vCPUs (AMD EPYC).", "pydefect, finite-size charge corrections, 39 runs: 2 to 3 s each on 4 vCPUs, summing to 1.7 min.", "Its runs, timed or not, include those on the perfect crystal, and any on an element, but not those behind its hull of competing phases."]}}